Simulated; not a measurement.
{"formula": "Nb4Co2C", "space_group": "Fd-3m", "property": "plasma frequency and Fermi velocity", "method": {"name": "r²SCAN", "program": "The DFT code and BoltzTraP2 26.3.1", "known_error": "In our tests on 28 metals, its plasma frequencies missed the measured ones by 13% in the median and were mostly too high, most of all in the magnets Fe and FeSn, at 1.7 and 2.6 times the measured."}, "notes": ["BoltzTraP2 interpolated the bands from 328 irreducible k-points. The sums over the Fermi surface are at 300 K, without spin–orbit coupling. The plasma frequency is Drude's, unscreened. All electrons are taken to have one mean free path λ, which isn't calculated. Correlations that make electrons heavier are left out.", "These are the figures of the magnetic order that is given, and can change much with that order.", "The remaining notes are on the crystal's structure and ground state.", "r²SCAN puts the magnetic metals Cr, Fe and Co too low in energy beside many of their compounds, so one that has been made can seem unstable, most of all where that element is among its competing phases.", "r²SCAN can give a metal moments that are too large, or that the real one lacks, and can choose the wrong order."], "values": {"plasma_frequency_eV": 1.85, "rms_fermi_velocity_1e5_m_per_s": 1.6, "resistivity_times_mean_free_path_1e-16_ohm_m2": 26.6, "spin_polarisation_of_current_percent": 32}, "structure": {"origin_choice": 2, "cell": {"a": 11.683}, "sites": [["Nb", "16c", 0, 0, 0], ["Nb", "48f", 0.4391, 0.125, 0.125], ["Co", "32e", 0.2071, 0.2071, 0.2071], ["C", "16d", 0.5, 0.5, 0.5]], "relaxed_in": "r²SCAN", "starting_structure": "a calculated one from the Materials Project"}, "ground_state": {"method": "r²SCAN", "program": "dft", "energy_above_hull_meV_per_atom": 25, "magnetic_order": "ferromagnetic"}, "notes_on_the_results": {"notes": ["The mean plasma frequency is 1.51 eV for the majority spin and 1.08 eV for the minority spin, which add in squares. In these sums the two spins have 0.22 and 0.52 states per eV and atom, with root-mean-square velocities of 2.39 and 1.11 × 10⁵ m/s. With one relaxation time, the current's spin polarisation is 32%, in favour of the majority spin."]}, "run_times": {"this_property": ["r²SCAN single point with band energies, 14 runs (28 atoms, 6×6×6 k-mesh, spin-polarised): from 27 s (bands at 29 k-points) to 93 s (bands at 160 k-points) on 16 vCPUs (AMD EPYC), summing to 17 min.", "BoltzTraP2, band interpolation and Boltzmann transport, 5 runs (28 atoms): from 6 s (36 bands, 16 irreducible k-points) to 17 s (37 bands, 328 irreducible k-points) on 4 vCPUs (AMD EPYC), summing to 43 s.", "Together these used 4.6 vCPU-hours."]}}